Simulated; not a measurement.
{"formula": "ZrSe3", "space_group": "Cmcm", "property": "core-level shift in X-ray photoemission", "of": {"line": "Se 3d", "reference": "2H-NbSe₂, in space group 194"}, "method": {"name": "r²SCAN without spin–orbit coupling, with a core electron taken out of one atom in a supercell of 64 atoms, and the valence electrons relaxed (ΔSCF). Our own script subtracts the reference crystal's result", "program": "VASP 6.6.1, with our DFT code and pydefect 0.10.1 for a charged supercell's images", "known_error": "In our tests on 31 lines of mostly covalent crystals with a gap and no oxygen or halogen, it missed the measured shifts by 0.3 eV on average, usually too high, and by about 0.9 in diamond, AlN and ZnS, while in ionic oxides most shifts were about 1 eV too high."}, "notes": ["The hole leaves the supercell charged. The screening part includes a correction of +0.10 eV for its periodic images, with the electrons' permittivity of 6.2 to 11.0 that our DFT code gives in r²SCAN.", "Counted from the valence band's top, as the known error's measurements of such crystals are too, a shift tells as much of that top as of the atom's charge. Counted from the Fermi level, as most spectra are, the line would lie higher by up to that top's real distance from the conduction band. The top is r²SCAN's, whose error differs between kinds of state, so a small shift between two crystals with unlike tops may be the functional's.", "The sites of Se are numbered as the structure lists them, and a value without a site is the mean over its atoms.", "A positive shift is a higher binding energy than the reference's. The initial-state part is from the level's depth in the ground state, and the screening part is positive where the hole is screened less well than in the reference. Satellites, vibrations and surfaces are left out.", "The level's depth is from the crystal's own cell, and the screening part from two runs of the supercell with the same settings, with the hole and without. There the hole's atom is a species of its own, and the others may have softer PAW files.", "The reference was calculated at its measured structure."], "caution": "The crystal's structure or ground state is in some doubt; see the notes after the results.", "structure": {"cell": {"a": 5.436, "b": 19.131, "c": 3.763}, "sites": [["Zr", "4c", 0, 0.173, 0.25], ["Se", "4c", 0, 0.7232, 0.25], ["Se", "8g", 0.2162, 0.9121, 0.25]], "relaxed_in": "r²SCAN+rVV10", "starting_structure": "a calculated one from the Alexandria database"}, "values": {"binding_energy_from_the_valence_band_top_eV": 53.67, "binding_energy_shift_eV": 0.57, "initial_state_part_eV": 0.13, "screening_part_eV": 0.44, "binding_energy_from_the_valence_band_top_by_site_eV": {"Se1": 53.14, "Se2": 53.94}, "binding_energy_shift_by_site_eV": {"Se1": 0.04, "Se2": 0.84}, "initial_state_part_by_site_eV": {"Se1": -0.49, "Se2": 0.44}, "screening_part_by_site_eV": {"Se1": 0.53, "Se2": 0.4}, "counted_from": "the valence band's top", "reference_counted_from": "the Fermi level"}, "ground_state": {"method": "r²SCAN+rVV10", "program": "our DFT code", "energy_above_hull_meV_per_atom": 6, "magnetic_order": "none"}, "notes_on_the_results": {"notes": ["In r²SCAN, whose gaps are usually too narrow, the hole at Se2 pulls an empty level down to the valence band, and 0.2 electrons fall into it. That makes the energy less sure than usual. If a real hole does so too, its line has satellites, and this is the energy of its best screened part.", "The remaining notes are on the crystal's structure and ground state.", "The crystal lies 6 meV per atom above another structure of this formula, a measured one (COD 1538873) in space group P2_1/m.", "At its size, the gap in r²SCAN+rVV10 is typically 20 to 40% too narrow, by our tests, and can be under half the real one."]}, "run_times": {"this_property": ["Our DFT code, r²SCAN DFPT permittivity and Born charges with their ground state (8 atoms, 160 k-points, 540-point k-mesh for the density and further k-points of its own for the field's response): 51 s on 16 vCPUs (AMD EPYC).", "pydefect, image-charge correction: 2 s on 4 vCPUs (Intel Xeon).", "Its runs, timed or not, include those on its reference."]}}